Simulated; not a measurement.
{"formula": "K4Ag3Br10", "space_group": "I4/mmm", "property": "Bader charges", "method": {"name": "r²SCAN+rVV10, with Bader's analysis of the density", "program": "our DFT code", "known_error": "In our tests on over 100 crystals, our DFT code's and VASP's mean charges of an element differed by 0.01 e in the median, and by about 0.3 e at most, in perchlorates, where our DFT code's match a calculation with all the electrons."}, "notes": ["Sites are numbered by element in the order of the structure's list, and are given only where an element's atoms differ by 0.05 e or more.", "A Bader charge is not an oxidation state: in a salt it's usually smaller, and in an alloy it also counts how the atoms share the space.", "Our own script averages the atoms' charges, and gives any maximum of the density on a bond between two like atoms of a non-metal or metalloid to those atoms.", "Electrons between the atoms, as in an electride, count as an atom's unless the density has a maximum there."], "caution": "The crystal's structure or ground state is in some doubt; see the notes after the results.", "values": {"mean_charges_e": {"K": 0.88, "Ag": 0.65, "Br": -0.55}, "charges_of_unlike_sites_e": {"Br1": -0.53, "Br2": -0.5, "Br3": -0.66, "Br4": -0.53}, "mean_basin_volumes_Å3": {"K": 23.7, "Ag": 16.5, "Br": 37.3}}, "structure": {"cell": {"a": 5.301, "c": 37.208}, "sites": [["K", "4e", 0, 0, 0.3013], ["K", "4e", 0, 0, 0.4314], ["Ag", "2a", 0, 0, 0], ["Ag", "4e", 0, 0, 0.1431], ["Br", "4c", 0, 0.5, 0], ["Br", "4e", 0, 0, 0.071], ["Br", "4e", 0, 0, 0.2148], ["Br", "8g", 0, 0.5, 0.1391]], "relaxed_in": "r²SCAN+rVV10", "starting_structure": "a calculated one from the Alexandria database"}, "ground_state": {"method": "r²SCAN+rVV10", "program": "our DFT code", "energy_above_hull_meV_per_atom": 22, "magnetic_order": "none"}, "notes_on_the_results": {"notes": ["The remaining notes are on the crystal's structure and ground state.", "By the formula's charges, there are holes on its Ag or its anions, which r²SCAN+rVV10 may spread too far. So the real crystal may have moments or a gap, as most other salts with such holes do in our calculations."]}, "run_times": {"this_property": ["Our DFT code, r²SCAN+rVV10 single point with Bader charges (17 atoms, 200 k-points): 26 s on 16 vCPUs (Intel Xeon)."]}}